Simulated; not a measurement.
{"formula": "Rb4HfO4", "space_group": "P-1", "property": "refractive index and optical absorption", "method": {"name": "r²SCAN by independent particles, moved to HSE06's gap, without excitons, local fields, phonons or spin–orbit coupling", "program": "dft", "known_error": "In our tests on 54 crystals with direct gaps over 1.2 eV, it missed the refractive index measured below the gap by 3% on average, while Abbe numbers were about a quarter too high, and absorption near the edge was often only half the measured."}, "notes": ["The remaining notes are on the crystal's structure and ground state.", "The gap in r²SCAN is typically 20 to 30% too narrow, by our tests."], "structure": {"cell": {"a": 6.821, "b": 6.824, "c": 10.166, "alpha": 71.69, "beta": 79.36, "gamma": 66.41}, "sites": [["Rb", "2i", 0.2159, 0.4642, 0.1207], ["Rb", "2i", 0.2367, 0.262, 0.5298], ["Rb", "2i", 0.2606, 0.9089, 0.3356], ["Rb", "2i", 0.2756, 0.0105, 0.9424], ["Hf", "2i", 0.2766, 0.6551, 0.7462], ["O", "2i", 0.0457, 0.7939, 0.872], ["O", "2i", 0.1374, 0.6611, 0.5918], ["O", "2i", 0.4469, 0.3539, 0.8511], ["O", "2i", 0.4602, 0.8317, 0.6898]], "relaxed_in": "r²SCAN", "starting_structure": "a calculated one from the Open Quantum Materials Database"}, "values": {"refractive_index_at_long_wavelengths": 1.67, "electronic_permittivity": 2.8, "refractive_index_at_589_nm": 1.7, "refractive_index_at_589_nm_by_polarisation": {"at 9° from b": 1.69, "at 21° from c": 1.7, "at 24° from a": 1.7}, "birefringence_at_long_wavelengths": 0.01, "birefringence_at_589_nm": 0.011, "abbe_number": 40, "onset_of_direct_absorption_at_1_per_μm_eV": 4.76, "onset_above_band_gap_eV": 0.67, "onset_of_direct_absorption_at_10_per_μm_eV": 5.75, "direct_absorption_at_589_nm_per_μm": 0, "efficiency_of_an_ideal_solar_cell_0.5_μm_thick_by_direct_absorption_percent": 0.0}, "ground_state": {"method": "r²SCAN", "program": "dft", "energy_above_hull_meV_per_atom": 0, "magnetic_order": "none"}, "notes_on_the_results": {"notes": ["Every transition is moved up by 0.88 eV, which makes the least direct gap 4.17 eV, as in HSE06. The band gap in HSE06 is 4.09 eV, and without phonons nothing is absorbed between the two.", "The transition across r²SCAN's least direct gap, at Γ, is forbidden or nearly so: its Kane energy 2|p|²/m is under 0.01 eV. The first transition at that point whose mean Kane energy is 1 eV or more lies 1.31 eV higher.", "Direct absorption that is under 1 per μm, but can still matter in a thick piece, begins at the least direct gap of 4.17 eV.", "Some polarisation reaches 1 per μm at 4.70 eV, and at 5.04 eV all of them do, a spread of 0.34 eV. The first polarisation lies at 48° from c and the last at 42° from c, 90° apart.", "Up to 11 eV, the mean ε₂, smoothed by 0.1 eV, has a peak of 3.8 at 8.3 eV.", "The onsets share the error of HSE06's gap. In our tests on crystals other than halides to which it gave 4 to 6 eV, HSE06 missed 14 measured band gaps by 0.4 eV on average, nearly always too narrow, and 28 edges of absorption by as much, either way."]}, "run_times": {"this_property": ["HSE06 single point with band energies (18 atoms, 18 k-points, bands at 6 k-points): 25 s on 16 vCPUs (Intel Xeon).", "r²SCAN single point with independent-particle optics (18 atoms, 48 k-points, 173 bands, k·p interpolation between the k-points): 48 s on 16 vCPUs (Intel Xeon).", "r²SCAN single point with independent-particle optics (18 atoms, 48 k-points, 1 k-point for the optics, 45 empty bands): 22 s on 16 vCPUs (Intel Xeon).", "Together these used 25 vCPU-minutes."]}}